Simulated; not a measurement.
{"material": "CaSi on Ga₂AsP(110)", "family": "semiconductors under one contact", "design": {"semiconductor": "Ga2AsP", "face": "(110)", "contact": "CaSi"}, "name": "CaSi on Ga₂AsP(110)", "semiconductor": "Ga2AsP", "semiconductor_face": "(110)", "contact": "CaSi", "contact_structure": "CrB type", "contact_space_group": "Cmcm", "spin": "none, so any magnetic order is left out", "terminating_element": null, "segregated_element": null, "method": "Periodic cells of alternating semiconductor and contact, each with two interfaces and its own orientation of the contact, which takes the strain. The learned potential PET-MAD chose each cell's endings and arrangement. Our DFT code then relaxed all but the semiconductor's middle in r²SCAN (PAW, 480 eV). A barrier joins r²SCAN's Fermi level to the bulk's HSE06 band edges through the electrostatic potential in that middle, with spin–orbit coupling in the valence edge. It and the interface energy are means of the cell's two interfaces. The interface energy is against the bulk semiconductor and the strained contact, whose strain energy is the learned potential's, at the chemical potentials given, which are in the middle of any range that is left free, and against the pure element for any added atoms. That with no reservoir has each cell at the potentials that favour it least, of those that the two crystals allow with the difference between the two mixed elements held as given. A relaxation has settled once its forces are under 0.12 eV/Å and the next step promises under 0.03 eV, or once they are under 0.35 eV/Å and two steps have gained under 0.03 eV.", "check_against_measurements": {"summary": "The calculated electron barriers were compared with 84 published values, for cleanly laid metals and a few silicides on 16 semiconductors, and their difference between two semiconductors under one contact was 0.42 eV off (root mean square), or 0.38 eV without two partly finished cases. Diamond, SiC, GaN and ZnO were then set aside, as their barriers had been 0.6 to 1.2 eV off in separate checks of changing the contact, and on the other eleven it was 0.30 eV off, against 0.58 eV for predicting none, with barriers that were 0.16 eV too low on average, and nearly 0.4 eV on ZnS, ZnTe and CdTe. The difference between two contacts on one III–V crystal was worse than predicting none, and so was that between two nitrides or other such compounds on Si or Ge. On Ge, counting a later comparison, six of the seven contacts that were calculated under 0.35 eV measure 0.49 to 0.60. The ordered alloys, InAs, GaSb, AlSb, AlP, BP, BAs, BeTe, CdSe, the polar faces of CdS, compound contacts on any of these but Si and Ge, hole barriers, interface energies and the effect of changing the face are unchecked.", "properties": {"electron barrier": {"bar": "missed, with an error in a change of 0.42 eV, against a bar of 0.40 and 1.50 for predicting no change, once two partly finished cases are counted", "least_change_taken_as_resolved": "0.45 eV"}}, "failed": {"a barrier's change between two contacts on one III–V crystal": "an error in a change of 0.22 eV, against a bar of 0.40 and 0.17 for predicting no change", "a barrier's change between two nitrides or other such compounds on Si or Ge": "an error in a change of 0.36 eV, against a bar of 0.40 and 0.26 for predicting no change"}}, "notes": ["arsenic's chemical potential is against its layers as r²SCAN relaxed them, which lie much further apart than in grey arsenic", "every interface is clean and at 0 K; the search lets the outer 3 to 4 Å of each crystal mix, which for a reactive metal can take up most or all of the contact, as that may be only 11 Å thick", "the search is short and can miss the lowest arrangement, and the barriers have no image lowering or band bending", "the k-mesh is shifted to leave out the zone's centre, so states at a band's very edge aren't sampled; a negative barrier means that the Fermi level lies in the band, and its size is rough", "VASP supplied the band edges' small steps from the k-mesh to the true extrema, and the spin–orbit shift", "the two mixed elements' chemical potentials differ as the energies of formation of GaAs and GaP do, or as nearly as the contact allows", "Ga₂AsP is an ordered crystal, which stands for the alloy with equal parts"], "caution": "Some of these results are doubtful; see the notes after them.", "electron_barrier_eV": 1.0, "hole_barrier_eV": 0.81, "hse06_band_gap_eV": 1.81, "interface_energy_J_per_m2": -0.15, "interface_energy_with_no_reservoir_J_per_m2": 0.44, "values_are": "means over the cells", "cells_without_a_result": 0, "barrier_standard_error_eV": 0.15, "barrier_standard_error_is": "from these cells' scatter", "chemical_potentials_against_the_elements_eV": {"Ga": -0.44, "As": -0.44, "P": -0.59, "Ca": -0.61, "Si": -0.61}, "cells": [{"contact_face": "(110)", "contact_strains_percent": [0.8, -4.3], "area_angstrom2": 43.7, "formula": "As14Ca17Ga27P14Si12", "electron_barrier_eV": 0.61, "hole_barrier_eV": 1.2, "interface_energy_J_per_m2": -0.31, "rough_electron_barriers_at_the_semiconductors_upper_and_lower_faces_from_the_field_in_its_middle_eV": [0.91, 0.31], "k_mesh": [4, 4, 1], "largest_force_eV_per_angstrom": 0.067, "relaxation_settled": true, "thickest_mixed_layer_angstrom": 2.2, "contact_atoms": 29, "contact_atoms_over_3.6_angstrom_from_the_semiconductors": 20, "structure_from_the_learned_potential": {"lattice_angstrom": [[3.93, 5.561, 0.0], [-3.93, 5.561, 0.0], [1.516, -1.519, 42.891]], "species": ["Si", "Si", "Si", "Si", "Ca", "Ca", "Ca", "Ca", "As", "As", "Ga", "Ca", "P", "P", "Ga", "Ga", "Ga", "Ga", "As", "As", "Ga", "P", "Ga", "P", "As", "Ga", "As", "Ga", "Ga", "P", "Ga", "P", "As", "Ga", "As", "Ga", "Ga", "P", "Ga", "P", "As", "Ga", "As", "Ga", "Ga", "P", "Ga", "P", "As", "As", "Ga", "Ga", "Ga", "Ga", "P", "P", "Ga", "Ga", "As", "As", "P", "P", "Ga", "Ga", "Ca", "Ca", "Ca", "Ca", "Si", "Si", "Si", "Si", "Ca", "Ca", "Ca", "Ca", "Si", "Si", "Si", "Si", "Ca", "Ca", "Ca", "Ca"], "cartesian_positions_angstrom": [[0.43, 7.822, -16.844], [0.432, 2.252, -16.803], [2.385, 6.531, -16.127], [-1.521, 6.527, -16.12], [2.334, 3.774, -15.051], [-1.472, 3.766, -15.05], [0.439, 6.657, -13.704], [0.425, 1.13, -13.649], [0.446, 9.401, -13.141], [0.418, 3.952, -12.703], [-1.405, 9.15, -11.497], [-1.847, 4.069, -10.908], [-1.972, 7.009, -10.164], [1.989, 7.09, -9.816], [3.392, 5.281, -9.862], [0.027, 6.03, -9.525], [-1.943, 8.216, -7.978], [1.98, 8.28, -7.777], [0.03, 4.169, -7.956], [0.006, 9.715, -7.804], [0.004, 0.049, -5.854], [-1.968, 6.94, -5.954], [0.004, 5.591, -5.9], [1.972, 6.934, -5.873], [0.0, 9.732, -3.931], [-1.965, 8.293, -3.931], [0.0, 4.171, -3.931], [1.965, 8.293, -3.931], [0.0, 0.049, -1.965], [-1.965, 6.951, -1.965], [0.0, 5.61, -1.965], [1.965, 6.951, -1.965], [0.0, 9.732, 0.0], [-1.965, 8.293, 0.0], [0.0, 4.171, 0.0], [1.965, 8.293, 0.0], [0.0, 0.049, 1.965], [-1.965, 6.951, 1.965], [0.0, 5.61, 1.965], [1.965, 6.951, 1.965], [0.0, 9.732, 3.931], [-1.965, 8.293, 3.931], [0.0, 4.171, 3.931], [1.965, 8.293, 3.931], [-0.004, 0.038, 5.9], [-1.969, 6.942, 5.892], [-0.004, 5.599, 5.9], [1.961, 6.943, 5.893], [-0.005, 9.72, 7.875], [-0.005, 4.159, 7.875], [1.96, 8.285, 7.848], [-1.97, 8.285, 7.848], [-0.01, 11.159, 9.844], [-0.01, 5.598, 9.844], [-1.975, 6.941, 9.804], [1.956, 6.94, 9.804], [-1.975, 8.291, 11.743], [1.956, 8.291, 11.743], [-0.01, 9.732, 11.84], [-0.01, 4.17, 11.84], [-1.981, 6.958, 13.69], [1.949, 6.958, 13.69], [-0.014, 11.077, 13.92], [-0.014, 5.516, 13.919], [-0.017, 8.402, 15.245], [-0.017, 2.84, 15.245], [-1.978, 5.742, 16.372], [1.951, 5.742, 16.372], [1.949, 8.58, 17.675], [1.95, 3.018, 17.674], [-0.015, 1.654, 18.181], [-0.015, 7.215, 18.184], [-0.015, 10.028, 19.493], [-0.014, 4.468, 19.49], [-1.982, 7.415, 20.592], [1.952, 7.416, 20.592], [-1.978, 4.669, 21.885], [1.946, 4.665, 21.876], [-0.015, 3.308, 22.452], [-0.016, 8.864, 22.45], [-0.019, 0.56, 23.72], [-0.012, 6.124, 23.724], [1.948, 3.521, 24.827], [-1.98, 3.522, 24.842]]}, "structure_relaxed_in_r2scan": {"lattice_angstrom": [[3.93, 5.561, 0.0], [-3.93, 5.561, 0.0], [1.517, -1.476, 42.948]], "species": ["Si", "Si", "Si", "Si", "Ca", "Ca", "Ca", "Ca", "As", "As", "Ga", "Ca", "P", "P", "Ga", "Ga", "Ga", "Ga", "As", "As", "Ga", "P", "Ga", "P", "As", "Ga", "As", "Ga", "Ga", "P", "Ga", "P", "As", "Ga", "As", "Ga", "Ga", "P", "Ga", "P", "As", "Ga", "As", "Ga", "Ga", "P", "Ga", "P", "As", "As", "Ga", "Ga", "Ga", "Ga", "P", "P", "Ga", "Ga", "As", "As", "P", "P", "Ga", "Ga", "Ca", "Ca", "Ca", "Ca", "Si", "Si", "Si", "Si", "Ca", "Ca", "Ca", "Ca", "Si", "Si", "Si", "Si", "Ca", "Ca", "Ca", "Ca"], "cartesian_positions_angstrom": [[0.43, 7.786, -16.863], [0.435, 2.218, -16.817], [2.388, 6.52, -16.19], [-1.524, 6.512, -16.177], [2.342, 3.763, -15.064], [-1.477, 3.748, -15.06], [0.445, 6.63, -13.82], [0.42, 1.112, -13.72], [0.444, 9.359, -13.127], [0.446, 3.94, -12.724], [-1.388, 9.193, -11.48], [-1.814, 4.084, -10.934], [-1.973, 7.045, -10.123], [1.976, 7.112, -9.789], [3.458, 5.367, -9.898], [0.016, 6.077, -9.454], [-1.935, 8.218, -7.969], [1.961, 8.293, -7.763], [0.021, 4.174, -7.915], [-0.002, 9.73, -7.813], [-0.006, 0.048, -5.872], [-1.981, 6.952, -5.929], [-0.011, 5.602, -5.906], [1.964, 6.94, -5.851], [0.0, 9.732, -3.931], [-1.965, 8.293, -3.931], [0.0, 4.171, -3.931], [1.965, 8.293, -3.931], [0.0, 0.049, -1.965], [-1.965, 6.951, -1.965], [0.0, 5.61, -1.965], [1.965, 6.951, -1.965], [0.0, 9.732, 0.0], [-1.965, 8.293, 0.0], [0.0, 4.171, 0.0], [1.965, 8.293, 0.0], [0.0, 0.049, 1.965], [-1.965, 6.951, 1.965], [0.0, 5.61, 1.965], [1.965, 6.951, 1.965], [0.0, 9.732, 3.931], [-1.965, 8.293, 3.931], [0.0, 4.171, 3.931], [1.965, 8.293, 3.931], [-0.003, 0.04, 5.904], [-1.968, 6.949, 5.883], [-0.003, 5.602, 5.904], [1.962, 6.949, 5.883], [-0.005, 9.728, 7.864], [-0.005, 4.167, 7.863], [1.96, 8.286, 7.846], [-1.97, 8.286, 7.846], [-0.008, 11.166, 9.837], [-0.008, 5.605, 9.836], [-1.973, 6.942, 9.792], [1.957, 6.942, 9.792], [-1.975, 8.296, 11.735], [1.955, 8.296, 11.736], [-0.01, 9.74, 11.803], [-0.01, 4.179, 11.803], [-1.978, 6.956, 13.685], [1.953, 6.956, 13.686], [-0.013, 11.056, 13.92], [-0.012, 5.495, 13.92], [-0.014, 8.39, 15.242], [-0.013, 2.829, 15.242], [-1.978, 5.744, 16.36], [1.952, 5.744, 16.36], [1.951, 8.57, 17.691], [1.951, 3.008, 17.688], [-0.014, 1.659, 18.164], [-0.014, 7.22, 18.164], [-0.015, 10.035, 19.516], [-0.014, 4.474, 19.516], [-1.98, 7.415, 20.58], [1.951, 7.415, 20.58], [-1.98, 4.659, 21.919], [1.95, 4.656, 21.907], [-0.014, 3.325, 22.436], [-0.015, 8.886, 22.435], [-0.018, 0.571, 23.75], [-0.012, 6.134, 23.751], [1.95, 3.539, 24.839], [-1.98, 3.538, 24.853]]}}, {"contact_face": "(110)", "contact_strains_percent": [0.8, -4.3], "area_angstrom2": 65.6, "formula": "As22Ca25Ga35P18Si18", "electron_barrier_eV": 0.98, "hole_barrier_eV": 0.83, "interface_energy_J_per_m2": -0.22, "rough_electron_barriers_at_the_semiconductors_upper_and_lower_faces_from_the_field_in_its_middle_eV": [1.41, 0.54], "k_mesh": [4, 4, 1], "largest_force_eV_per_angstrom": 0.08, "relaxation_settled": true, "thickest_mixed_layer_angstrom": 3.6, "contact_atoms": 43, "contact_atoms_over_3.6_angstrom_from_the_semiconductors": 29, "structure_from_the_learned_potential": {"lattice_angstrom": [[3.93, 5.561, 0.0], [-7.861, 5.561, 0.0], [-3.097, 2.618, 41.144]], "species": ["Si", "Si", "Si", "Si", "Si", "Si", "Ca", "Ca", "Ca", "As", "Ca", "As", "Ca", "As", "Ca", "Ga", "Ca", "Ga", "P", "P", "Ga", "P", "Ga", "Ga", "Ga", "As", "As", "Ga", "As", "Ga", "P", "Ga", "P", "Ga", "P", "As", "Ga", "As", "Ga", "As", "Ga", "Ga", "P", "Ga", "P", "Ga", "P", "As", "Ga", "As", "Ga", "As", "Ga", "Ga", "P", "Ga", "P", "Ga", "P", "As", "Ga", "As", "Ga", "As", "Ga", "Ga", "P", "Ga", "P", "Ga", "P", "As", "As", "Ga", "Ga", "Ga", "As", "Ga", "Ga", "P", "P", "P", "Ga", "Ca", "Ga", "As", "As", "As", "Ca", "Ca", "As", "Ca", "Ca", "Ca", "Si", "Si", "Si", "Si", "Si", "Si", "Ca", "Ca", "Ca", "Ca", "Ca", "Ca", "Si", "Si", "Si", "Si", "Si", "Si", "Ca", "Ca", "Ca", "Ca", "Ca", "Ca"], "cartesian_positions_angstrom": [[-5.369, 4.288, -16.683], [1.153, 2.458, -16.658], [-0.183, 6.156, -16.54], [-7.282, 5.704, -16.186], [-0.797, 3.821, -16.065], [-2.12, 7.61, -15.92], [-3.421, 2.969, -14.786], [1.772, 4.609, -14.657], [-4.892, 6.62, -14.48], [-3.565, 11.036, -13.882], [-1.441, 5.696, -13.755], [-3.75, 4.71, -12.419], [-0.196, 1.884, -12.061], [0.478, 4.732, -11.96], [-2.398, 9.184, -12.028], [-5.267, 8.921, -11.727], [-1.952, 4.102, -10.309], [-4.083, 5.94, -10.124], [-1.958, 7.125, -9.971], [-6.102, 7.022, -9.932], [-4.116, 10.785, -9.919], [-1.758, 1.454, -9.651], [0.172, 5.963, -9.849], [-5.941, 8.249, -7.873], [-1.937, 8.266, -7.888], [-3.935, 4.227, -8.029], [0.029, 4.259, -7.919], [-1.914, 2.752, -7.669], [-3.933, 9.645, -7.81], [-3.924, 5.589, -5.952], [-1.957, 6.95, -5.91], [0.011, 0.025, -5.891], [-5.907, 6.93, -5.905], [-0.012, 5.609, -5.891], [1.972, 6.926, -5.826], [-3.93, 4.171, -3.931], [-1.965, 8.293, -3.931], [-3.93, 9.732, -3.931], [-5.896, 8.293, -3.931], [0.0, 4.171, -3.931], [-1.965, 2.732, -3.931], [-3.93, 5.61, -1.965], [-1.965, 6.951, -1.965], [0.0, 0.049, -1.965], [-5.896, 6.951, -1.965], [0.0, 5.61, -1.965], [1.965, 6.951, -1.965], [-3.93, 4.171, 0.0], [-1.965, 8.293, 0.0], [-3.93, 9.732, 0.0], [-5.896, 8.293, 0.0], [0.0, 4.171, 0.0], [-1.965, 2.732, 0.0], [-3.93, 5.61, 1.965], [-1.965, 6.951, 1.965], [0.0, 0.049, 1.965], [-5.896, 6.951, 1.965], [0.0, 5.61, 1.965], [1.965, 6.951, 1.965], [-3.93, 4.171, 3.931], [-1.965, 8.293, 3.931], [-3.93, 9.732, 3.931], [-5.896, 8.293, 3.931], [0.0, 4.171, 3.931], [-1.965, 2.732, 3.931], [-3.949, 5.615, 5.863], [-1.991, 6.942, 5.869], [0.021, 0.029, 5.949], [-5.889, 6.961, 5.889], [-0.015, 5.601, 5.908], [1.97, 6.915, 5.877], [-3.971, 4.129, 7.769], [0.013, 4.123, 7.86], [-2.0, 2.744, 7.775], [-5.872, 8.296, 7.847], [-1.968, 8.227, 7.847], [-3.926, 9.796, 8.051], [-3.974, 5.566, 9.684], [0.002, 5.43, 9.9], [-1.896, 6.823, 9.762], [1.799, 7.092, 9.809], [-5.854, 7.053, 9.836], [-0.099, 0.374, 10.089], [-3.594, 8.589, 10.87], [-2.115, 3.297, 11.387], [-4.295, 4.358, 11.865], [-0.103, 4.271, 12.143], [3.454, 5.172, 12.485], [-0.758, 7.045, 12.752], [-6.412, 7.376, 12.687], [-3.663, 6.476, 12.992], [-3.724, 8.738, 14.698], [-2.464, 4.675, 14.727], [2.726, 6.625, 14.844], [-6.432, 7.688, 15.948], [0.068, 5.816, 16.017], [-5.1, 3.901, 16.1], [-1.794, 7.204, 16.631], [-0.465, 3.495, 16.614], [-6.974, 5.382, 16.628], [2.17, 4.435, 17.857], [-3.067, 2.578, 17.885], [-4.376, 6.291, 17.845], [-2.259, 9.129, 19.013], [0.375, 1.712, 18.979], [-0.952, 5.414, 18.992], [-4.841, 8.21, 20.295], [1.701, 6.347, 20.271], [-3.542, 4.502, 20.288], [-5.454, 5.912, 20.846], [1.102, 4.053, 20.849], [-0.214, 7.759, 20.847], [-4.109, 10.566, 22.141], [-1.494, 3.13, 22.095], [-2.805, 6.84, 22.143], [-4.634, 4.125, 23.242], [-5.917, 7.855, 23.281], [0.628, 5.944, 23.252]]}, "structure_relaxed_in_r2scan": {"lattice_angstrom": [[3.93, 5.561, 0.0], [-7.861, 5.561, 0.0], [-3.091, 2.622, 41.076]], "species": ["Si", "Si", "Si", "Si", "Si", "Si", "Ca", "Ca", "Ca", "As", "Ca", "As", "Ca", "As", "Ca", "Ga", "Ca", "Ga", "P", "P", "Ga", "P", "Ga", "Ga", "Ga", "As", "As", "Ga", "As", "Ga", "P", "Ga", "P", "Ga", "P", "As", "Ga", "As", "Ga", "As", "Ga", "Ga", "P", "Ga", "P", "Ga", "P", "As", "Ga", "As", "Ga", "As", "Ga", "Ga", "P", "Ga", "P", "Ga", "P", "As", "Ga", "As", "Ga", "As", "Ga", "Ga", "P", "Ga", "P", "Ga", "P", "As", "As", "Ga", "Ga", "Ga", "As", "Ga", "Ga", "P", "P", "P", "Ga", "Ca", "Ga", "As", "As", "As", "Ca", "Ca", "As", "Ca", "Ca", "Ca", "Si", "Si", "Si", "Si", "Si", "Si", "Ca", "Ca", "Ca", "Ca", "Ca", "Ca", "Si", "Si", "Si", "Si", "Si", "Si", "Ca", "Ca", "Ca", "Ca", "Ca", "Ca"], "cartesian_positions_angstrom": [[-5.355, 4.276, -16.66], [1.156, 2.453, -16.658], [-0.186, 6.138, -16.513], [-7.253, 5.705, -16.198], [-0.801, 3.808, -16.094], [-2.121, 7.611, -15.877], [-3.395, 2.964, -14.801], [1.769, 4.595, -14.658], [-4.882, 6.614, -14.484], [-3.593, 11.062, -13.909], [-1.418, 5.642, -13.76], [-3.766, 4.718, -12.412], [-0.214, 1.835, -12.052], [0.495, 4.656, -11.939], [-2.408, 9.045, -12.25], [-5.268, 8.86, -11.68], [-1.956, 4.07, -10.329], [-4.076, 5.922, -10.125], [-1.962, 7.132, -9.986], [-6.078, 7.041, -9.925], [-4.066, 10.772, -9.926], [-1.76, 1.425, -9.653], [0.156, 5.958, -9.856], [-5.946, 8.254, -7.866], [-1.939, 8.26, -7.897], [-3.937, 4.23, -8.025], [0.018, 4.261, -7.919], [-1.925, 2.74, -7.68], [-3.932, 9.648, -7.799], [-3.925, 5.593, -5.95], [-1.958, 6.957, -5.911], [0.012, 0.026, -5.89], [-5.906, 6.937, -5.899], [-0.018, 5.609, -5.891], [1.968, 6.922, -5.826], [-3.93, 4.171, -3.931], [-1.965, 8.293, -3.931], [-3.93, 9.732, -3.931], [-5.896, 8.293, -3.931], [0.0, 4.171, -3.931], [-1.965, 2.732, -3.931], [-3.93, 5.61, -1.965], [-1.965, 6.951, -1.965], [0.0, 0.049, -1.965], [-5.896, 6.951, -1.965], [0.0, 5.61, -1.965], [1.965, 6.951, -1.965], [-3.93, 4.171, 0.0], [-1.965, 8.293, 0.0], [-3.93, 9.732, 0.0], [-5.896, 8.293, 0.0], [0.0, 4.171, 0.0], [-1.965, 2.732, 0.0], [-3.93, 5.61, 1.965], [-1.965, 6.951, 1.965], [0.0, 0.049, 1.965], [-5.896, 6.951, 1.965], [0.0, 5.61, 1.965], [1.965, 6.951, 1.965], [-3.93, 4.171, 3.931], [-1.965, 8.293, 3.931], [-3.93, 9.732, 3.931], [-5.896, 8.293, 3.931], [0.0, 4.171, 3.931], [-1.965, 2.732, 3.931], [-3.939, 5.621, 5.874], [-1.98, 6.953, 5.868], [0.02, 0.053, 5.943], [-5.88, 6.971, 5.88], [-0.004, 5.608, 5.926], [1.973, 6.944, 5.898], [-3.951, 4.145, 7.779], [0.018, 4.157, 7.884], [-1.979, 2.75, 7.846], [-5.876, 8.321, 7.832], [-1.953, 8.241, 7.853], [-3.915, 9.813, 8.02], [-3.917, 5.567, 9.716], [0.058, 5.475, 9.942], [-1.858, 6.834, 9.742], [1.841, 7.121, 9.877], [-5.836, 7.052, 9.784], [-0.074, 0.382, 10.047], [-3.598, 8.56, 10.789], [-2.069, 2.89, 11.952], [-4.29, 4.438, 11.845], [-0.144, 4.399, 12.152], [3.634, 5.147, 12.44], [-0.779, 7.174, 12.803], [-6.454, 7.542, 12.599], [-3.759, 6.512, 13.015], [-3.766, 8.726, 14.637], [-2.437, 4.559, 14.5], [2.602, 6.604, 14.636], [-6.465, 7.661, 15.917], [0.043, 5.753, 16.043], [-5.104, 3.882, 16.042], [-1.784, 7.185, 16.562], [-0.484, 3.46, 16.578], [-6.985, 5.368, 16.542], [2.171, 4.419, 17.779], [-3.066, 2.556, 17.799], [-4.377, 6.271, 17.734], [-2.274, 9.106, 18.931], [0.364, 1.69, 18.911], [-0.965, 5.386, 18.95], [-4.855, 8.183, 20.233], [1.692, 6.334, 20.221], [-3.562, 4.482, 20.218], [-5.453, 5.895, 20.759], [1.122, 4.042, 20.794], [-0.215, 7.749, 20.763], [-4.099, 10.561, 22.098], [-1.482, 3.116, 22.03], [-2.8, 6.827, 22.08], [-4.63, 4.096, 23.194], [-5.918, 7.852, 23.239], [0.637, 5.936, 23.218]]}}, {"contact_face": "(111)", "contact_strains_percent": [1.9, -3.2], "area_angstrom2": 65.6, "formula": "As23Ca19Ga38P18Si15", "electron_barrier_eV": 1.05, "hole_barrier_eV": 0.76, "interface_energy_J_per_m2": -0.03, "rough_electron_barriers_at_the_semiconductors_upper_and_lower_faces_from_the_field_in_its_middle_eV": [1.2, 0.89], "k_mesh": [4, 4, 1], "largest_force_eV_per_angstrom": 0.026, "relaxation_settled": true, "thickest_mixed_layer_angstrom": 2.0, "contact_atoms": 34, "contact_atoms_over_3.6_angstrom_from_the_semiconductors": 17, "structure_from_the_learned_potential": {"lattice_angstrom": [[3.93, 5.561, 0.0], [-7.861, 5.561, 0.0], [-0.612, 1.703, 38.664]], "species": ["Ca", "Ca", "Si", "Si", "Si", "Si", "Ca", "Ca", "Si", "Ca", "As", "Ca", "As", "As", "Ga", "Ca", "Ga", "P", "P", "P", "Ga", "Ga", "Ga", "Ga", "Ga", "Ga", "As", "As", "As", "Ga", "P", "Ga", "P", "Ga", "P", "As", "Ga", "As", "Ga", "As", "Ga", "Ga", "P", "Ga", "P", "Ga", "P", "As", "Ga", "As", "Ga", "As", "Ga", "Ga", "P", "Ga", "P", "Ga", "P", "As", "Ga", "As", "Ga", "As", "Ga", "Ga", "P", "Ga", "P", "Ga", "P", "As", "As", "As", "Ga", "Ga", "Ga", "Ga", "Ga", "P", "P", "Ga", "P", "Ga", "Ga", "Ga", "As", "As", "As", "Ca", "Ca", "As", "As", "Si", "Ca", "Si", "Ca", "Ca", "Ca", "Si", "Si", "Si", "Si", "Ca", "Ca", "Ca", "Ca", "Si", "Si", "Si", "Si", "Ca", "Ca"], "cartesian_positions_angstrom": [[-2.97, 7.778, -16.803], [-0.934, 2.299, -16.676], [-3.877, 2.957, -16.566], [1.944, 3.034, -16.52], [-5.286, 3.907, -14.924], [0.733, 4.157, -14.692], [-4.205, 10.254, -14.578], [-2.316, 4.716, -14.486], [-2.401, 7.558, -13.966], [0.466, 7.162, -13.658], [-0.378, 2.297, -13.548], [-5.34, 6.475, -13.022], [-3.554, 10.069, -11.879], [-3.733, 4.207, -11.853], [-1.91, 8.326, -11.699], [1.553, 3.918, -11.506], [-1.484, 3.326, -11.32], [1.947, 6.913, -9.96], [-5.837, 7.078, -9.936], [-2.029, 7.007, -9.749], [-0.333, 5.451, -9.888], [-3.954, 5.621, -9.817], [-3.822, 11.28, -9.82], [-1.993, 2.654, -7.899], [-5.831, 8.297, -7.895], [-1.969, 8.34, -7.794], [-3.914, 4.166, -7.865], [-3.913, 9.793, -7.874], [-0.006, 4.123, -7.871], [-3.928, 5.606, -5.895], [-1.962, 6.944, -5.882], [0.007, 0.055, -5.889], [-5.886, 6.964, -5.913], [-0.004, 5.593, -5.9], [1.957, 6.936, -5.902], [-3.93, 4.171, -3.931], [-1.965, 8.293, -3.931], [-3.93, 9.732, -3.931], [-5.896, 8.293, -3.931], [0.0, 4.171, -3.931], [-1.965, 2.732, -3.931], [-3.93, 5.61, -1.965], [-1.965, 6.951, -1.965], [0.0, 0.049, -1.965], [-5.896, 6.951, -1.965], [0.0, 5.61, -1.965], [1.965, 6.951, -1.965], [-3.93, 4.171, 0.0], [-1.965, 8.293, 0.0], [-3.93, 9.732, 0.0], [-5.896, 8.293, 0.0], [0.0, 4.171, 0.0], [-1.965, 2.732, 0.0], [-3.93, 5.61, 1.965], [-1.965, 6.951, 1.965], [0.0, 0.049, 1.965], [-5.896, 6.951, 1.965], [0.0, 5.61, 1.965], [1.965, 6.951, 1.965], [-3.93, 4.171, 3.931], [-1.965, 8.293, 3.931], [-3.93, 9.732, 3.931], [-5.896, 8.293, 3.931], [0.0, 4.171, 3.931], [-1.965, 2.732, 3.931], [-3.948, 5.584, 5.913], [-1.979, 6.918, 5.886], [-0.002, 0.05, 5.883], [-5.894, 6.948, 5.903], [0.008, 5.6, 5.895], [1.965, 6.953, 5.888], [-3.904, 9.758, 7.866], [0.011, 4.172, 7.881], [-3.983, 4.119, 7.894], [-1.972, 2.759, 7.821], [-5.861, 8.318, 7.836], [-2.009, 8.228, 7.846], [-3.938, 11.218, 9.817], [0.007, 5.638, 9.826], [1.968, 6.996, 9.771], [-2.048, 6.84, 9.801], [-3.934, 5.398, 9.963], [-5.831, 6.941, 9.874], [2.021, 3.254, 11.269], [-2.198, 8.294, 11.636], [-1.844, 2.77, 11.719], [0.004, 4.297, 11.905], [-3.895, 9.984, 11.914], [-4.03, 3.996, 12.067], [-5.716, 6.215, 13.239], [-0.018, 6.716, 13.412], [-1.132, 1.433, 13.739], [-2.88, 7.018, 13.753], [-4.358, 8.138, 15.34], [0.578, 3.305, 15.337], [-2.353, 2.582, 15.524], [-1.369, 8.833, 15.623], [3.359, 5.542, 16.158], [-2.498, 5.528, 16.192], [-5.484, 6.253, 16.369], [0.412, 6.275, 16.47], [-0.881, 7.293, 18.24], [1.103, 1.745, 18.164], [-1.86, 2.463, 18.445], [-3.848, 8.009, 18.398], [-4.991, 4.762, 19.054], [0.903, 4.758, 19.074], [-2.069, 5.466, 19.274], [-4.028, 11.046, 19.258], [-3.336, 6.496, 21.042], [2.54, 6.536, 21.058], [-0.44, 7.244, 21.314], [-6.322, 7.241, 21.291]]}, "structure_relaxed_in_r2scan": {"lattice_angstrom": [[3.93, 5.561, 0.0], [-7.861, 5.561, 0.0], [-0.582, 1.572, 38.621]], "species": ["Ca", "Ca", "Si", "Si", "Si", "Si", "Ca", "Ca", "Si", "Ca", "As", "Ca", "As", "As", "Ga", "Ca", "Ga", "P", "P", "P", "Ga", "Ga", "Ga", "Ga", "Ga", "Ga", "As", "As", "As", "Ga", "P", "Ga", "P", "Ga", "P", "As", "Ga", "As", "Ga", "As", "Ga", "Ga", "P", "Ga", "P", "Ga", "P", "As", "Ga", "As", "Ga", "As", "Ga", "Ga", "P", "Ga", "P", "Ga", "P", "As", "Ga", "As", "Ga", "As", "Ga", "Ga", "P", "Ga", "P", "Ga", "P", "As", "As", "As", "Ga", "Ga", "Ga", "Ga", "Ga", "P", "P", "Ga", "P", "Ga", "Ga", "Ga", "As", "As", "As", "Ca", "Ca", "As", "As", "Si", "Ca", "Si", "Ca", "Ca", "Ca", "Si", "Si", "Si", "Si", "Ca", "Ca", "Ca", "Ca", "Si", "Si", "Si", "Si", "Ca", "Ca"], "cartesian_positions_angstrom": [[-3.003, 7.797, -16.804], [-0.969, 2.343, -16.697], [-3.93, 2.986, -16.601], [1.914, 3.08, -16.555], [-5.332, 3.936, -14.953], [0.684, 4.18, -14.724], [-4.233, 10.274, -14.59], [-2.353, 4.726, -14.492], [-2.416, 7.564, -13.98], [0.442, 7.177, -13.695], [-0.369, 2.312, -13.531], [-5.33, 6.412, -13.04], [-3.56, 10.041, -11.889], [-3.71, 4.214, -11.836], [-1.886, 8.317, -11.719], [1.582, 3.879, -11.519], [-1.477, 3.312, -11.34], [1.938, 6.91, -9.947], [-5.859, 7.067, -9.921], [-2.027, 7.007, -9.756], [-0.307, 5.465, -9.889], [-3.958, 5.632, -9.812], [-3.846, 11.268, -9.835], [-2.0, 2.656, -7.885], [-5.843, 8.288, -7.882], [-1.972, 8.33, -7.801], [-3.922, 4.172, -7.861], [-3.919, 9.785, -7.879], [-0.01, 4.117, -7.857], [-3.93, 5.605, -5.892], [-1.967, 6.949, -5.882], [0.007, 0.05, -5.895], [-5.887, 6.96, -5.903], [-0.012, 5.594, -5.9], [1.956, 6.932, -5.894], [-3.93, 4.171, -3.931], [-1.965, 8.293, -3.931], [-3.93, 9.732, -3.931], [-5.896, 8.293, -3.931], [0.0, 4.171, -3.931], [-1.965, 2.732, -3.931], [-3.93, 5.61, -1.965], [-1.965, 6.951, -1.965], [0.0, 0.049, -1.965], [-5.896, 6.951, -1.965], [0.0, 5.61, -1.965], [1.965, 6.951, -1.965], [-3.93, 4.171, 0.0], [-1.965, 8.293, 0.0], [-3.93, 9.732, 0.0], [-5.896, 8.293, 0.0], [0.0, 4.171, 0.0], [-1.965, 2.732, 0.0], [-3.93, 5.61, 1.965], [-1.965, 6.951, 1.965], [0.0, 0.049, 1.965], [-5.896, 6.951, 1.965], [0.0, 5.61, 1.965], [1.965, 6.951, 1.965], [-3.93, 4.171, 3.931], [-1.965, 8.293, 3.931], [-3.93, 9.732, 3.931], [-5.896, 8.293, 3.931], [0.0, 4.171, 3.931], [-1.965, 2.732, 3.931], [-3.956, 5.597, 5.914], [-1.978, 6.924, 5.873], [0.006, 0.063, 5.89], [-5.893, 6.97, 5.903], [0.009, 5.608, 5.9], [1.966, 6.963, 5.878], [-3.911, 9.776, 7.86], [0.021, 4.18, 7.871], [-3.984, 4.136, 7.875], [-1.969, 2.776, 7.816], [-5.852, 8.311, 7.891], [-2.018, 8.253, 7.83], [-3.887, 11.249, 9.812], [0.009, 5.669, 9.801], [1.991, 6.994, 9.741], [-2.053, 6.866, 9.767], [-3.99, 5.478, 9.92], [-5.841, 7.026, 9.907], [2.003, 3.028, 11.869], [-2.224, 8.351, 11.583], [-1.805, 2.801, 11.656], [-0.018, 4.365, 11.846], [-3.906, 10.021, 11.872], [-3.993, 3.969, 11.981], [-5.684, 6.017, 13.168], [-0.03, 6.786, 13.258], [-1.159, 1.367, 13.657], [-2.845, 7.025, 13.714], [-4.321, 8.112, 15.266], [0.642, 3.356, 14.872], [-2.296, 2.54, 15.462], [-1.317, 8.79, 15.568], [3.394, 5.52, 16.063], [-2.448, 5.47, 16.079], [-5.45, 6.254, 16.318], [0.447, 6.243, 16.375], [-0.842, 7.205, 18.18], [1.131, 1.667, 18.135], [-1.839, 2.404, 18.36], [-3.822, 7.946, 18.341], [-4.973, 4.685, 18.979], [0.905, 4.682, 18.971], [-2.063, 5.412, 19.194], [-4.03, 11.002, 19.185], [-3.345, 6.391, 20.981], [2.548, 6.444, 20.998], [-0.454, 7.152, 21.273], [-6.306, 7.144, 21.25]]}}, {"contact_face": "(111)", "contact_strains_percent": [1.9, -3.2], "area_angstrom2": 65.6, "formula": "As23Ca20Ga38P18Si16", "electron_barrier_eV": 1.36, "hole_barrier_eV": 0.45, "interface_energy_J_per_m2": -0.04, "rough_electron_barriers_at_the_semiconductors_upper_and_lower_faces_from_the_field_in_its_middle_eV": [1.29, 1.42], "k_mesh": [4, 4, 1], "largest_force_eV_per_angstrom": 0.078, "relaxation_settled": true, "thickest_mixed_layer_angstrom": 1.1, "contact_atoms": 36, "contact_atoms_over_3.6_angstrom_from_the_semiconductors": 21, "structure_from_the_learned_potential": {"lattice_angstrom": [[-3.93, 5.561, 0.0], [-7.861, -5.561, 0.0], [-2.591, 1.295, 39.85]], "species": ["Ca", "Ca", "Si", "Si", "Si", "Si", "Ca", "Ca", "Ca", "As", "As", "Ca", "As", "As", "Ga", "Ga", "Ga", "As", "P", "P", "P", "Ga", "Ga", "Ga", "Ga", "Ga", "Ga", "As", "As", "As", "Ga", "P", "Ga", "P", "Ga", "P", "As", "Ga", "As", "Ga", "As", "Ga", "Ga", "P", "Ga", "P", "Ga", "P", "As", "Ga", "As", "Ga", "As", "Ga", "Ga", "P", "Ga", "P", "Ga", "P", "As", "Ga", "As", "Ga", "As", "Ga", "Ga", "P", "Ga", "P", "Ga", "P", "As", "As", "As", "Ga", "Ga", "Ga", "Ga", "Ga", "P", "P", "Ga", "P", "Ga", "As", "Ga", "As", "Ca", "Ca", "As", "Ca", "Ca", "Si", "Si", "Si", "Si", "Ca", "Ca", "Ca", "Ca", "Si", "Si", "Si", "Si", "Ca", "Ca", "Ca", "Ca", "Si", "Si", "Si", "Si", "Ca", "Ca"], "cartesian_positions_angstrom": [[-3.016, 1.041, -17.103], [-8.876, 1.091, -17.061], [-4.628, -1.5, -17.023], [-10.549, -1.473, -16.991], [-4.08, 3.152, -15.254], [-6.109, -2.179, -15.266], [-7.805, -4.96, -14.665], [-9.056, -1.452, -14.375], [-3.03, -1.673, -14.349], [-2.692, 1.543, -14.079], [-8.975, 1.582, -14.004], [-5.798, 0.418, -13.628], [-3.962, 4.428, -12.031], [-7.764, -1.5, -11.876], [-2.135, 2.807, -11.728], [-5.739, -2.896, -11.711], [-5.889, 2.838, -11.805], [-3.998, -1.227, -11.749], [-5.919, 1.456, -9.822], [-1.988, 1.414, -9.827], [-9.764, 1.292, -9.81], [-3.934, 5.604, -9.917], [-7.799, -0.045, -9.872], [-3.97, 0.113, -9.776], [-5.861, -2.868, -7.868], [-1.97, 2.766, -7.87], [-5.908, 2.756, -7.841], [-3.945, 4.195, -7.9], [-7.821, -1.422, -7.865], [-3.94, -1.37, -7.844], [-7.848, 0.031, -5.906], [-1.968, 1.4, -5.906], [-3.932, 0.055, -5.885], [-9.816, 1.37, -5.892], [-7.865, -5.517, -5.911], [-5.898, 1.392, -5.888], [-7.861, -1.39, -3.931], [-1.965, 2.732, -3.931], [-3.93, -1.39, -3.931], [-5.896, -2.83, -3.931], [-3.93, 4.171, -3.931], [-5.896, 2.732, -3.931], [-7.861, 0.049, -1.965], [-1.965, 1.39, -1.965], [-3.93, 0.049, -1.965], [-9.826, 1.39, -1.965], [-7.861, -5.512, -1.965], [-5.896, 1.39, -1.965], [-7.861, -1.39, 0.0], [-1.965, 2.732, 0.0], [-3.93, -1.39, 0.0], [-5.896, -2.83, 0.0], [-3.93, 4.171, 0.0], [-5.896, 2.732, 0.0], [-7.861, 0.049, 1.965], [-1.965, 1.39, 1.965], [-3.93, 0.049, 1.965], [-9.826, 1.39, 1.965], [-7.861, -5.512, 1.965], [-5.896, 1.39, 1.965], [-7.861, -1.39, 3.931], [-1.965, 2.732, 3.931], [-3.93, -1.39, 3.931], [-5.896, -2.83, 3.931], [-3.93, 4.171, 3.931], [-5.896, 2.732, 3.931], [-7.852, 0.022, 5.937], [-1.974, 1.404, 5.891], [-3.946, 0.033, 5.892], [-9.819, 1.391, 5.941], [-7.865, -5.473, 5.847], [-5.907, 1.379, 5.889], [-3.927, 4.162, 7.735], [-3.984, -1.412, 7.847], [-7.818, -1.368, 7.969], [-5.92, 2.76, 7.818], [-1.933, 2.768, 7.852], [-5.923, -2.915, 8.003], [-3.924, 0.196, 9.668], [-4.202, 5.463, 9.721], [-2.004, 1.529, 9.807], [-5.874, 1.544, 9.888], [-7.859, -0.034, 10.057], [-9.915, 1.224, 10.037], [-5.353, 3.674, 11.11], [-3.792, -1.199, 11.626], [-5.593, -2.859, 11.972], [-7.521, -1.346, 12.138], [-8.64, -4.122, 12.36], [-5.828, 1.001, 12.935], [-4.417, 3.692, 13.447], [-9.537, -0.783, 13.996], [-3.15, -1.045, 14.307], [-8.87, 2.072, 14.336], [-3.032, 1.991, 14.414], [-4.47, 1.084, 16.103], [-10.349, 1.175, 16.096], [-6.148, -1.415, 16.244], [-4.134, 4.136, 16.365], [-7.372, 1.963, 16.901], [-1.438, 1.988, 16.927], [-3.117, -0.578, 17.238], [-9.037, -0.578, 17.147], [-4.546, -1.458, 18.973], [-10.421, -1.467, 18.952], [-4.242, 1.544, 19.183], [-6.2, -4.016, 19.158], [-7.447, -0.628, 19.793], [-1.552, -0.615, 19.838], [-7.138, 2.379, 20.014], [-9.103, -3.185, 20.049], [-8.545, 1.498, 21.786], [-2.679, 1.535, 21.844], [-4.335, -1.083, 22.048], [-10.241, -1.037, 22.003]]}, "structure_relaxed_in_r2scan": {"lattice_angstrom": [[-3.93, 5.561, 0.0], [-7.861, -5.561, 0.0], [-2.577, 1.239, 39.885]], "species": ["Ca", "Ca", "Si", "Si", "Si", "Si", "Ca", "Ca", "Ca", "As", "As", "Ca", "As", "As", "Ga", "Ga", "Ga", "As", "P", "P", "P", "Ga", "Ga", "Ga", "Ga", "Ga", "Ga", "As", "As", "As", "Ga", "P", "Ga", "P", "Ga", "P", "As", "Ga", "As", "Ga", "As", "Ga", "Ga", "P", "Ga", "P", "Ga", "P", "As", "Ga", "As", "Ga", "As", "Ga", "Ga", "P", "Ga", "P", "Ga", "P", "As", "Ga", "As", "Ga", "As", "Ga", "Ga", "P", "Ga", "P", "Ga", "P", "As", "As", "As", "Ga", "Ga", "Ga", "Ga", "Ga", "P", "P", "Ga", "P", "Ga", "As", "Ga", "As", "Ca", "Ca", "As", "Ca", "Ca", "Si", "Si", "Si", "Si", "Ca", "Ca", "Ca", "Ca", "Si", "Si", "Si", "Si", "Ca", "Ca", "Ca", "Ca", "Si", "Si", "Si", "Si", "Ca", "Ca"], "cartesian_positions_angstrom": [[-3.022, 1.039, -17.081], [-8.87, 1.091, -17.049], [-4.662, -1.518, -17.077], [-10.562, -1.485, -17.027], [-4.105, 3.17, -15.28], [-6.104, -2.16, -15.27], [-7.834, -4.967, -14.629], [-9.086, -1.464, -14.351], [-3.04, -1.706, -14.366], [-2.746, 1.536, -14.095], [-9.007, 1.571, -14.033], [-5.819, 0.35, -13.51], [-3.936, 4.444, -12.018], [-7.77, -1.507, -11.862], [-2.132, 2.802, -11.704], [-5.736, -2.892, -11.697], [-5.856, 2.827, -11.8], [-3.965, -1.252, -11.745], [-5.905, 1.45, -9.814], [-1.981, 1.405, -9.818], [-9.766, 1.296, -9.799], [-3.925, 5.615, -9.897], [-7.796, -0.032, -9.858], [-3.961, 0.103, -9.764], [-5.858, -2.866, -7.857], [-1.968, 2.762, -7.86], [-5.909, 2.752, -7.835], [-3.944, 4.191, -7.901], [-7.821, -1.42, -7.866], [-3.938, -1.372, -7.836], [-7.844, 0.033, -5.902], [-1.964, 1.401, -5.903], [-3.931, 0.058, -5.881], [-9.814, 1.371, -5.89], [-7.861, -5.518, -5.91], [-5.896, 1.396, -5.885], [-7.861, -1.39, -3.931], [-1.965, 2.732, -3.931], [-3.93, -1.39, -3.931], [-5.896, -2.83, -3.931], [-3.93, 4.171, -3.931], [-5.896, 2.732, -3.931], [-7.861, 0.049, -1.965], [-1.965, 1.39, -1.965], [-3.93, 0.049, -1.965], [-9.826, 1.39, -1.965], [-7.861, -5.512, -1.965], [-5.896, 1.39, -1.965], [-7.861, -1.39, 0.0], [-1.965, 2.732, 0.0], [-3.93, -1.39, 0.0], [-5.896, -2.83, 0.0], [-3.93, 4.171, 0.0], [-5.896, 2.732, 0.0], [-7.861, 0.049, 1.965], [-1.965, 1.39, 1.965], [-3.93, 0.049, 1.965], [-9.826, 1.39, 1.965], [-7.861, -5.512, 1.965], [-5.896, 1.39, 1.965], [-7.861, -1.39, 3.931], [-1.965, 2.732, 3.931], [-3.93, -1.39, 3.931], [-5.896, -2.83, 3.931], [-3.93, 4.171, 3.931], [-5.896, 2.732, 3.931], [-7.86, 0.028, 5.93], [-1.973, 1.404, 5.888], [-3.946, 0.04, 5.887], [-9.822, 1.398, 5.939], [-7.864, -5.47, 5.84], [-5.911, 1.381, 5.882], [-3.924, 4.16, 7.722], [-3.991, -1.4, 7.849], [-7.821, -1.359, 7.96], [-5.924, 2.765, 7.801], [-1.931, 2.766, 7.844], [-5.929, -2.91, 7.996], [-3.929, 0.21, 9.667], [-4.195, 5.464, 9.708], [-2.006, 1.534, 9.809], [-5.884, 1.557, 9.88], [-7.872, -0.022, 10.042], [-9.923, 1.236, 10.039], [-5.361, 3.689, 11.096], [-3.811, -1.181, 11.643], [-5.606, -2.843, 11.975], [-7.549, -1.334, 12.125], [-8.629, -4.105, 12.329], [-5.834, 0.985, 12.854], [-4.423, 3.682, 13.464], [-9.545, -0.772, 13.986], [-3.151, -1.057, 14.305], [-8.896, 2.07, 14.352], [-3.007, 2.003, 14.408], [-4.429, 1.106, 16.132], [-10.342, 1.192, 16.134], [-6.152, -1.393, 16.218], [-4.124, 4.146, 16.366], [-7.356, 1.962, 16.867], [-1.437, 1.978, 16.915], [-3.112, -0.582, 17.253], [-9.048, -0.578, 17.14], [-4.51, -1.455, 18.999], [-10.38, -1.457, 18.983], [-4.233, 1.544, 19.203], [-6.195, -4.016, 19.169], [-7.442, -0.66, 19.792], [-1.538, -0.637, 19.84], [-7.164, 2.338, 20.001], [-9.13, -3.216, 20.047], [-8.522, 1.47, 21.802], [-2.635, 1.511, 21.886], [-4.312, -1.11, 22.062], [-10.228, -1.065, 22.043]]}}], "notes_on_the_results": {"notes": ["in cells 2, 3 and 4 the two interfaces together are rich in the semiconductor's anions, as the search could choose among a face's endings and add atoms; a real contact with fewer to draw on could have another barrier", "in 3 of its 4 cells the two crystals have mixed, so the interface isn't abrupt: the barrier there is that of the mixed layer found, and not of the contact's own crystal and face, and the interface energy includes the heat of that reaction, as far as this thin cell and short search let it go", "the search could add or remove atoms at the chemical potentials given, as if from a reservoir, and the interface energy includes what that gained; had the two crystals been their only source, with pure elements left over or the alloy's proportions shifted, the same cells would give 0.44 J/m², or less if those elements reacted in turn"]}, "run_times": ["structure search with the learned potential PET-MAD, 5 runs (84 to 155 atoms): 415 to 620 s each on 16 vCPUs (AMD EPYC).", "r²SCAN relaxation in our DFT code, 4 runs (84 to 118 atoms): 81 to 297 s each on 16 vCPUs (AMD EPYC, Intel Xeon).", "r²SCAN single point in our DFT code (84 atoms): 196 s on 16 vCPUs (AMD EPYC).", "r²SCAN single point in our DFT code, 3 runs (113 to 118 atoms): 159 to 174 s each on 16 vCPUs (AMD EPYC)."]}